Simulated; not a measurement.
{"formula": "Rb4CuF7", "space_group": "C2/m", "property": "orbital make-up of the electronic states", "method": {"name": "r²SCAN, with Löwdin's projections of the states", "program": "our DFT code", "known_error": "In our tests on 61 crystals, our DFT code and VASP agreed within 0.05 eV on a centre and 1 point on a share nine times in ten, but another choice of orbitals often changes a share by 10 to 60% of itself, and typically moves a centre by 0.1 eV, or by 0.3 for an early metal's d and 0.7 for a metal's p."}, "notes": ["Our DFT code projects the states on free atoms' orbitals, made orthogonal by Löwdin's method, and our own script averages over energy, so counts and shares are approximate.", "A shell's centre is the mean energy of the middle 80% of its filled states, over all its element's atoms, and its marks are the means around their 10% and 90% points. Its count includes its share of the bonds, so a formally empty shell has one too.", "What a shell has below the lowest energy that is counted, as in the 2s bands of N, O and F, is left out, so its count can be short.", "Energies are from the valence-band top, and states are counted down to −12 eV, or −17 for Rb 4p. A shell may have gaps between its marks, so its centre is a mean and needn't be a level. Weight in a distant band can pull a mark far out, and the centre too.", "The shares of the highest filled and the lowest empty state are means over any states that are degenerate with them. Those within 0.3 eV can differ, since a flatter band nearby can outweigh that state.", "The rest of the states lies in shells that aren't named, such as most elements' outer s, or in no orbital, as between the atoms. Most metals' empty p shells aren't projected on, so their neighbours' counts and shares take in part of that weight.", "These states are calculated without spin–orbit coupling, which would split Rb 4p.", "The remaining notes are on the crystal's structure and ground state.", "r²SCAN can choose the wrong magnetic order, or give one to a crystal that really has none."], "caution": "The crystal's structure or ground state is in some doubt; see the notes after the results.", "structure": {"cell": {"a": 14.638, "b": 4.005, "c": 9.47, "beta": 122.41}, "sites": [["Rb", "4i", 0.2808, 0, 0.6831], ["Rb", "4i", 0.4363, 0, 0.2536], ["Cu", "2a", 0, 0, 0], ["F", "2b", 0, 0.5, 0], ["F", "4i", 0.0615, 0, 0.23], ["F", "4i", 0.1379, 0, 0.03], ["F", "4i", 0.3634, 0, 0.4617]], "relaxed_in": "r²SCAN", "starting_structure": "a calculated one from the Alexandria database"}, "values": {"filled_shells": {"Rb 4p": {"electrons_per_atom": 6.0, "centre_eV": -7.62, "lower_mark_eV": -8.0, "upper_mark_eV": -7.2}, "Cu 3d": {"electrons_per_atom": 8.7, "centre_eV": -3.89, "lower_mark_eV": -5.8, "upper_mark_eV": -1.4}, "F 2p": {"electrons_per_atom": 5.7, "centre_eV": -1.67, "lower_mark_eV": -4.4, "upper_mark_eV": -0.1}}, "shares_within_0.3_eV_of_the_valence_band_top_percent": {"F 2p": 96, "the rest": 4}, "shares_within_0.3_eV_of_the_conduction_band_bottom_percent": {"Cu 3d": 59, "F 2p": 39, "the rest": 3}, "shares_of_the_highest_filled_state_percent": {"F 2p": 97, "the rest": 3}, "shares_of_the_lowest_empty_state_percent": {"Cu 3d": 61, "F 2p": 35, "the rest": 3}}, "ground_state": {"method": "r²SCAN", "program": "our DFT code", "energy_above_hull_meV_per_atom": 62, "magnetic_order": "antiferromagnetic"}, "notes_on_the_results": {"notes": ["The highest energy at which Rb 4p holds most of the states is −7.14 eV, and the next band begins 0.70 eV above that.", "The remaining notes are on the crystal's structure and ground state.", "Without a U, the gap in r²SCAN of a compound with moments on an open d shell can be several times too narrow."]}, "run_times": {"this_property": ["Our DFT code, r²SCAN single point with density of states (24 atoms, 4×4×4 k-mesh, 448-point k-mesh for the density of states, spin-polarised): 69 s on 16 vCPUs (AMD EPYC)."]}}